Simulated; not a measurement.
{"formula": "Sr2RuO5", "space_group": "Pnma", "property": "magnetic ground state among collinear orders", "method": {"name": "r²SCAN", "program": "dft", "known_error": "On insulators without a U in our tests, it told rightly whether a magnet has a net moment or is an antiferromagnet in 124 of 135, missed measured ordered moments by 0.4 μB on average, and gave an order to 9 of 22 that really have none. Its competing phases and elements may have used one too. Put on one zero, their energies agreed within 0.13 meV per atom in nine of ten, but about one magnetic run in fifty ended in another state."}, "notes": ["The moments are spins alone, and a site's is that within a sphere whose radius is about 0.4 of its atom's shortest bond. That holds only a third to three quarters of a 4d or 5d ion's spin.", "A label such as O1 counts that element's sites, in the structure's order."], "caution": "Some of these results are doubtful; see the notes after them.", "values": {"magnetic_order": "antiferromagnetic", "kind_of_order_is_decided_in_this_method": true, "net_moment_μB_per_formula_unit": 0.0, "site_moments_μB": {"Ru": [0.93, -0.93], "O1": [0.08, -0.08, 0.0], "O3": [0.05, -0.05], "O4": [0.17, -0.17]}, "list_of_orders_from_another_structure_or_filling": [{"order": "the ground state's order (spins opposed in half of the Ru–Ru pairs at 4.02 Å and half at 5.42 Å)", "energy_meV_per_magnetic_atom": -0.8}, {"order": "parallel spins", "energy_meV_per_magnetic_atom": 0}, {"order": "spins opposed in half of the Ru–Ru pairs at 4.02 Å and 3/4 at 5.42 Å", "energy_meV_per_magnetic_atom": 4.6}, {"order": "spins opposed in none of the Ru–Ru pairs at 4.02 Å and 1/4 at 5.42 Å", "energy_meV_per_magnetic_atom": 8.8}, {"order": "spins opposed in all of the Ru–Ru pairs at 4.02 Å and 1/4 at 5.42 Å", "energy_meV_per_magnetic_atom": 9.2}]}, "structure": {"cell": {"a": 7.058, "b": 5.542, "c": 10.857}, "sites": [["Sr", "4c", 0.0351, 0.25, 0.2062], ["Sr", "4c", 0.3136, 0.25, 0.9167], ["Ru", "4c", 0.3091, 0.25, 0.5638], ["O", "4a", 0, 0, 0], ["O", "4c", 0.2266, 0.25, 0.3971], ["O", "4c", 0.4657, 0.25, 0.6987], ["O", "8d", 0.1504, 0.0056, 0.6144]], "relaxed_in": "r²SCAN", "starting_structure": "a calculated one from the Alexandria database"}, "ground_state": {"method": "r²SCAN", "program": "dft", "energy_above_hull_meV_per_atom": 14}, "notes_on_the_results": {"notes": ["By their coarse meshes of k-points, the list's energies can be several meV off.", "The runs in the list of orders had another structure, spin state or filling of the orbitals than the ground state, so their energies don't measure the coupling of its spins.", "Spins are opposed in half of the Ru–Ru pairs at 4.11 Å and in half at 5.35 Å. The spins form (010) layers 2.8 Å apart, two up and two down. The pairs that O bridges at over 140° are Ru–O–Ru at 4.11 Å (180°), half opposed.", "This is the lowest state found from 11 collinear starts. The list's distances and energies, per Ru, are from rougher runs with fewer k-points, on the structure to which parallel spins first relaxed. With the two compared states relaxed and with the full k-points, this state lies 21 meV per Ru below parallel spins. The list leaves out further states, from +9.3 up.", "Parallel spins gain 34 meV per Ru in another structure, to which an opposed order led, and the comparison allows for that.", "In its magnetic order, a distortion shifts atoms by up to 0.01 Å, which is averaged out in the structure that is given.", "Without a U, the gap in r²SCAN of a compound with moments on an open d shell can be several times too narrow.", "The ground state leaves out spin–orbit coupling, which is strong on Ru, and can change or remove the moments, and with them the order and any gap."]}}